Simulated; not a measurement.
{"formula": "NaInGe2O6", "space_group": "C2/c", "property": "relaxed structure and formation energy", "method": {"name": "r²SCAN", "program": "dft", "known_error": "On oxides and halides in our tests, it missed measured formation enthalpies by 0.07 eV per atom and volumes by 1% on average. Its competing phases and elements may have used any of our builds. Put on one zero, their energies agreed within 0.13 meV per atom in nine of ten, but about one magnetic run in fifty ended in another state."}, "notes": ["A learned potential took the relaxation's first steps, and DFT finished it. No distortion of lower symmetry was looked for, except any that an order of spins or orbitals brings, so the crystal may be unstable against one.", "The hull is built from a list of measured and predicted phases of these elements, in the same method. Most of those were relaxed by a learned potential and then loosely by DFT, which in a few left the potential's cell as it was.", "A label such as O1 counts that element's sites, in the structure's order.", "A crystal with this formula and space group has been made, but this one began from another, predicted structure, and needn't have the same arrangement of atoms.", "The formation energy is relative to bcc Na, tetragonal In, diamond Ge and O₂ molecules.", "The gap in r²SCAN is typically 20 to 30% too narrow, by our tests."], "structure": {"cell": {"a": 9.997, "b": 9.7, "c": 5.207, "beta": 99.55}, "sites": [["Na", "4e", 0, 0.085, 0.25], ["In", "4e", 0, 0.7274, 0.25], ["Ge", "8f", 0.2004, 0.408, 0.2821], ["O", "8f", 0.1142, 0.274, 0.1178], ["O", "8f", 0.1262, 0.1061, 0.6538], ["O", "8f", 0.1444, 0.4373, 0.5938]], "relaxed_in": "r²SCAN", "before_relaxation": {"source": "a calculated one from the Alexandria database", "space_group": "C2/c", "cell": {"a": 10.13, "b": 9.91, "c": 5.283, "beta": 99.92}, "sites": [["Na", "4e", 0, 0.0857, 0.25], ["In", "4e", 0, 0.7269, 0.25], ["Ge", "8f", 0.2016, 0.4086, 0.278], ["O", "8f", 0.1141, 0.2753, 0.1172], ["O", "8f", 0.1254, 0.1064, 0.6563], ["O", "8f", 0.1462, 0.4379, 0.5895]]}}, "values": {"formation_energy_eV_per_atom": -1.845, "energy_above_hull_meV_per_atom": 66, "cohesive_energy_eV_per_atom": 4.67, "band_gap_eV": 2.66, "gap_is_direct": false, "least_direct_gap_eV": 2.76, "density_g_per_cm3": 5.06, "volume_Å3_per_atom": 12.45, "magnetic_order": "none", "dimensions_of_bonding": 3, "is_polar": false, "nearest_neighbours_Å": {"Ge–O": 1.71, "In–O": 2.06, "Na–O": 2.28}, "neighbours": {"Na": "6 O (2 at 2.28, 2 at 2.32 and 2 at 2.34 Å) [NaO₆ octahedron, angles 75 to 105°]", "In": "6 O (2 at 2.06, 2 at 2.16 and 2 at 2.39 Å)", "Ge": "4 O (2 at 1.71, 1 at 1.82 and 1 at 1.83 Å) [GeO₄ tetrahedron, angles 104 to 116°]", "O1": "1 Ge at 1.71 Å, 1 In at 2.06 Å (Ge–O–In 129°) and 1 Na at 2.32 Å", "O2": "1 Ge at 1.71 Å, 1 In at 2.16 Å and 2 Na at 2.28 and 2.34 Å", "O3": "2 Ge at 1.82 and 1.83 Å (120° apart) and 1 In at 2.39 Å"}, "shortest_distances_of_other_pairs_Å": {"Na–Na": 3.08, "Ge–Ge": 3.16, "Na–In": 3.18, "In–Ge": 3.4, "Na–Ge": 3.48}, "lowest_mixture_of_other_formulas": [{"formula": "NaInGeO4", "space_group": "Pnma", "share_of_atoms": 0.389, "formation_energy_eV_per_atom": -1.925, "structure_is_by_analogy": true}, {"formula": "Na4Ge9O20", "space_group": "I4_1/a", "share_of_atoms": 0.367, "formation_energy_eV_per_atom": -1.894, "structure_is_from": "the Materials Project"}, {"formula": "In2Ge2O7", "space_group": "Fd-3m", "share_of_atoms": 0.244, "formation_energy_eV_per_atom": -1.841, "structure_is_from": "the Materials Project"}], "energy_above_that_mixture_meV_per_atom": 48}, "measured": ["Measured: volume 12.54 Å³/atom (293 K, diffraction)."], "notes_on_the_results": {"notes": ["Through its 6 O, Na shares edges with 2 Na and 3 In, and corners with 6 Ge. Through its 6 O, In shares edges with 3 Na, and corners with 8 Ge. Through its 4 O, Ge shares corners with 3 Na, 4 In and 2 Ge (Ge–O–Ge 120°).", "The crystal lies 66 meV per atom above another structure of this formula, a measured one (COD 2019641) in space group C2/c too but with its atoms arranged differently. That structure has a formation energy of −1.911 eV per atom and 12.6 Å³ per atom, and is listed with 20 atoms in its primitive cell. On its own mesh of k-points, that structure's gap is 3.3 eV in r²SCAN.", "The In₂Ge₂O₇ in the mixture lies 4 meV per atom below a measured form, which is in space group C2/m (COD 8100988).", "No moments survive from a start with parallel spins.", "The band gap is indirect, from a point near k = (0.8, 0, −0.21) to Γ. The least direct gap lies at Γ. Here k is in the reciprocal axes of the conventional cell."]}, "run_times": {"relaxation_and_ground_state": ["The learned potential PET-MAD, first guess at the structure, which DFT may not use (20 atoms): 10 s on 4 vCPUs (Intel Xeon).", "r²SCAN single point (20 atoms, 40 k-points, spin-polarised): 42 s on 4 vCPUs (Intel Xeon).", "r²SCAN single point (20 atoms, 144 k-points): 14 s on 16 vCPUs (Intel Xeon).", "r²SCAN relaxation (20 atoms, 40 k-points, 6 steps): 8 s on 16 vCPUs (Intel Xeon).", "r²SCAN single point with band energies (20 atoms, 40 k-points, bands at 97 k-points): 11 s on 16 vCPUs (Intel Xeon).", "r²SCAN single point with band energies (20 atoms, 40 k-points, bands at 21 k-points): 40 s on 4 vCPUs (Intel Xeon).", "Together these used 15 vCPU-minutes."]}}